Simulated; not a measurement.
{"formula": "RbK3Mg2Sn2", "space_group": "Pm", "property": "refractive index and optical absorption", "method": {"name": "r²SCAN by independent particles, moved to HSE06's gap, without excitons, local fields, phonons or spin–orbit coupling", "program": "dft", "known_error": "In our tests on 54 crystals with direct gaps over 1.2 eV, it missed the refractive index measured below the gap by 3% on average, while Abbe numbers were about a quarter too high, and absorption near the edge was often only half the measured."}, "caution": "The crystal's structure or ground state is in some doubt; see the notes after the results.", "structure": {"cell": {"a": 7.051, "b": 6.538, "c": 7.175, "beta": 103.3}, "sites": [["Rb", "1a", 0, 0, 0], ["K", "1a", 0.3442, 0, 0.6632], ["K", "1b", 0.0752, 0.5, 0.3878], ["K", "1b", 0.7306, 0.5, 0.7234], ["Mg", "2c", 0.5397, 0.2503, 0.1947], ["Sn", "1a", 0.7889, 0, 0.4551], ["Sn", "1b", 0.288, 0.5, 0.9358]], "relaxed_in": "r²SCAN", "starting_structure": "a calculated one from the Open Quantum Materials Database"}, "values": {"refractive_index_at_long_wavelengths": 3.37, "electronic_permittivity": 11.4, "refractive_index_at_589_nm": 3.38, "refractive_index_at_589_nm_by_polarisation": {"at 46° from a": 3.91, "at 33° from c": 2.38, "along b": 3.69}, "birefringence_at_long_wavelengths": 0.708, "birefringence_at_589_nm": 1.527, "abbe_number": null, "onset_of_direct_absorption_at_1_per_μm_eV": 0.81, "onset_above_band_gap_eV": 0.37, "onset_of_direct_absorption_at_10_per_μm_eV": 1.46, "direct_absorption_at_589_nm_per_μm": 66, "efficiency_of_an_ideal_solar_cell_0.5_μm_thick_by_direct_absorption_percent": 9.2}, "ground_state": {"method": "r²SCAN", "program": "dft", "energy_above_hull_meV_per_atom": 3, "magnetic_order": "none"}, "notes_on_the_results": {"notes": ["Every transition is moved up by 0.07 eV, which makes the least direct gap 0.77 eV, as in HSE06. The band gap in HSE06 is 0.44 eV, and without phonons nothing is absorbed between the two.", "The transition across r²SCAN's least direct gap, at Γ, is weak: its Kane energy 2|p|²/m is 0.83 eV, as a mean over polarisations. The first transition at that point whose mean Kane energy is 1 eV or more lies 0.08 eV higher.", "Some polarisation reaches 1 per μm at 0.79 eV, and at 0.96 eV all of them do, a spread of 0.17 eV. The first polarisation lies at 37° from c and the last at 48° from a, 88° apart.", "Up to 8 eV, the mean ε₂, smoothed by 0.1 eV, has peaks of 22 at 1.9 eV, 6.9 at 3.2 eV and 6.9 at 4.0 eV.", "Light of 589 nm lies above the direct gap, so the index there is the real part of a complex one, which we haven't tested and which can change fast with the wavelength. The mean index doesn't rise from 656 nm to 486, where it is 4.22 and 1.56, so it has no Abbe number.", "Sunlight (AM1.5G) offers 66.8 mA/cm² above the band gap of 0.44 eV, of which a film 500 nm thick on a mirror, with no reflection at its front, absorbs 54.1 by direct transitions. With only the radiative loss of a perfect absorber with that gap, a film's efficiency would be 9.2%.", "The onsets share the error of HSE06's gap. In our tests on 27 semiconductors to which it gave under 1 eV, HSE06 missed the measured gap by 0.2 eV on average.", "The remaining notes are on the crystal's structure and ground state.", "In r²SCAN, a gap as narrow as this crystal's is often half the real one, or less."]}, "run_times": {"this_property": ["HSE06 single point with band energies (8 atoms, 54 k-points, bands at 10 k-points): 25 s on 16 vCPUs (AMD EPYC).", "r²SCAN single point with independent-particle optics (8 atoms, 96 k-points, 24-point k-mesh for the optics, 96 bands, k·p interpolation between the k-points): 77 s on 4 vCPUs (Intel Xeon).", "r²SCAN single point with independent-particle optics (8 atoms, 96 k-points, 1 k-point for the optics, 15 empty bands): 38 s on 4 vCPUs (Intel Xeon).", "Together these used 14 vCPU-minutes."]}}